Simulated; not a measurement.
{"material": "an amorphous solid of 100.0% C by atoms, at 3.4 g/cm³", "nominal_atomic_percent": {"C": 100.0}, "how_its_cells_were_made": "Learned potentials (NEPs) cooled 6 melts of about 100 atoms (starting temperature 6000 to 6500 K) at 53 to 230 K/ps, at the stated density. Of several coolings of each, the amorphous one of lowest energy was annealed by the learned potential PET-MAD. The amorphous ones were 6 from NEP89. VASP, in r²SCAN+rVV10 without spin, then relaxed each glass's atoms at 0 K. Springs hindered gas molecules from forming while it was hot. The density is an input. So fast a quench leaves far more dangling bonds than a real film has, and the composition may really crystallise or unmix.", "cell": "Number 5 of 6. One cell's values scatter about the glass's.", "atoms_in_the_cell": {"C": 100}, "structure": {"method": "A learned potential's quench, last relaxed in r²SCAN+rVV10 by our DFT code.", "cubic_cell_side_angstrom": 8.371, "positions_angstrom": {"C": [[1.86, 1.47, 1.98], [6.24, 6.8, 7.43], [6.01, 7.76, 3.68], [1.78, 0.5, 4.34], [0.5, 1.8, 0.81], [7.25, 3.6, 7.12], [4.6, 4.84, 3.15], [2.0, 4.68, 1.99], [1.96, 4.57, 7.16], [7.31, 6.06, 6.7], [3.12, 2.38, 5.5], [5.09, 1.98, 3.94], [1.68, 2.99, 5.26], [0.23, 6.27, 4.74], [5.73, 3.45, 7.25], [6.09, 2.71, 3.13], [1.02, 5.64, 2.52], [8.05, 5.88, 8.03], [0.15, 4.81, 5.11], [1.09, 1.48, 3.3], [1.14, 3.84, 8.13], [3.12, 5.27, 1.28], [7.36, 8.12, 1.03], [4.29, 5.08, 6.44], [3.47, 4.2, 3.93], [6.91, 5.79, 2.88], [8.35, 6.96, 6.04], [2.06, 6.02, 7.49], [1.49, 6.12, 3.99], [1.24, 3.0, 3.77], [5.12, 0.78, 7.15], [8.15, 4.36, 8.31], [1.95, 7.58, 0.97], [6.1, 0.71, 1.48], [3.42, 5.97, 5.51], [5.13, 3.97, 5.82], [2.41, 3.59, 2.97], [3.33, 4.06, 7.34], [2.51, 5.16, 4.73], [7.39, 7.05, 3.42], [1.95, 7.43, 3.5], [7.41, 0.86, 4.63], [1.92, 0.5, 7.01], [5.3, 0.31, 5.79], [6.28, 4.37, 4.99], [4.05, 8.28, 7.81], [5.26, 8.07, 2.24], [5.02, 5.89, 7.58], [3.88, 4.18, 0.43], [2.73, 6.7, 6.47], [3.9, 8.3, 5.39], [2.77, 0.35, 1.48], [6.21, 8.27, 6.99], [7.32, 4.72, 5.99], [4.72, 1.8, 0.65], [7.02, 6.71, 0.45], [7.71, 2.23, 6.62], [4.24, 6.89, 0.11], [2.51, 1.72, 7.78], [8.07, 4.84, 2.59], [4.23, 3.14, 4.85], [4.99, 6.75, 1.52], [6.95, 1.75, 2.3], [8.32, 3.94, 3.8], [1.12, 8.04, 8.09], [4.03, 7.0, 4.63], [0.77, 6.74, 7.44], [3.86, 0.09, 2.59], [4.95, 2.18, 7.58], [8.3, 0.48, 0.09], [8.15, 0.06, 5.83], [3.47, 2.55, 6.99], [5.41, 6.7, 4.43], [1.08, 0.72, 5.72], [3.99, 5.99, 2.35], [3.15, 1.05, 4.66], [2.8, 6.42, 0.4], [7.53, 0.71, 7.07], [4.18, 2.97, 1.43], [1.11, 7.2, 2.19], [7.58, 4.0, 1.28], [3.11, 8.04, 6.64], [5.3, 4.51, 8.33], [1.55, 4.4, 5.66], [8.12, 7.9, 2.43], [5.27, 3.74, 2.26], [0.59, 2.14, 5.76], [3.82, 1.41, 3.35], [6.26, 5.96, 1.51], [7.78, 2.54, 1.4], [7.03, 3.27, 4.22], [5.81, 5.4, 3.93], [3.49, 0.93, 0.35], [6.12, 4.48, 1.21], [5.94, 0.71, 4.54], [7.61, 2.2, 5.14], [8.03, 0.91, 3.19], [3.05, 2.44, 2.34], [3.39, 7.19, 3.26], [1.41, 2.52, 8.33]]}}, "density": {"method": "It's an input.", "g_per_cm3": 3.4}, "pressure": {"method": "The static pressure at that density, in r²SCAN+rVV10 by our DFT code.", "known_error": "It was within 1.5 GPa of VASP's in 19 films. It depends on the quench, and isn't a prediction of a deposited film's stress.", "caution": "Some of these results are doubtful; see the notes after them.", "gpa": 11.3, "notes_on_the_results": {"caution": ["At this density the quenched network is strongly compressed, so the values below aren't those of a film that is free of stress."]}}, "thermal_conductivity": {"method": "Calculated by the harmonic theory of Allen and Feldman, in r²SCAN+rVV10 without spin, by our plane-wave PAW DFT code. That relaxed the cell's atoms again at its volume, to 0.003 eV/Å, and found its force constants by perturbation theory, at 500 eV and the k-point (¼, ¼, ¼). They were interpolated to 4×4×4 wavevectors. The long-ranged forces of the Born charges are left out in this cell, where the filled and empty levels at that k-point, which may be a defect's, lie within 0.5 eV, and the levels there are smeared by 0.05 eV. A mode's diffusivity sums its couplings to the others by the heat flux, and we gave that sum's delta function a Gaussian's standard deviation of 3.3 meV, which is four spacings of the lower half of the modes. The modes have Bose–Einstein statistics, and the structure is frozen at every temperature. Anharmonicity, the long free paths of sound waves, any electrons' heat and a film's interfaces are left out.", "known_error": "It failed its check, and can read far too low. For 17 films of silicon nitride, silicon and carbon at room temperature, it gave a median 0.7 of the measured value, and 0.4 to 1.0 for eight in ten. It told them apart no better than one constant does. Hydrogenated silicon came out at a third of the measured value, and a bulk diamond-like carbon at under a tenth. Three carbon films read 0.8 to 1.5 at room temperature, and 0.4 to 0.9 at 100 K.", "cautions": ["Some of these results are doubtful; see the notes after them."], "at_300_k_w_per_m_k": 2.88, "along_x_y_and_z_at_300_k_w_per_m_k": [2.87, 3.17, 2.61], "by_temperature_w_per_m_k": {"100 K": 0.479, "150 K": 1.06, "200 K": 1.7, "250 K": 2.33, "300 K": 2.88, "400 K": 3.75, "500 K": 4.34, "600 K": 4.74}, "notes_on_the_results": {"cautions": ["In this cell, halving or doubling the Gaussian changes the value at 300 K by 24%.", "In this cell, halving or doubling the Gaussian changes the value at 100 K by 60%."]}}, "run_times": ["r²SCAN+rVV10 relaxation, perturbation theory and Allen–Feldman sums in our DFT code (100 atoms): 292 s on 16 vCPUs (AMD EPYC)."]}